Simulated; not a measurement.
{"formula": "CrPd12Ag3", "space_group": "P4/mmm", "property": "relaxed structure and formation energy", "method": {"name": "r²SCAN", "program": "dft", "known_error": "On magnetic metals in our tests, it missed measured formation enthalpies by 0.08 eV per atom and volumes by 2% on average. Its competing phases and elements may have used any of our builds. Put on one zero, their energies agreed within 0.13 meV per atom in nine of ten, but about one magnetic run in fifty ended in another state."}, "notes": ["A learned potential took the relaxation's first steps, and DFT finished it. No distortion of lower symmetry was looked for, except any that an order of spins or orbitals brings, so the crystal may be unstable against one.", "The hull is built from a list of measured and predicted phases of these elements, in the same method. Most of those were relaxed by a learned potential and then loosely by DFT, which in a few left the potential's cell as it was.", "In our tests the cohesive energies of 22 transition metals missed by 0.4 eV per atom on average, and a compound carries its elements' errors in proportion.", "The states at the Fermi level are averaged over about 0.1 eV.", "A label such as Pd1 counts that element's sites, in the structure's order.", "The formation energy is relative to antiferromagnetic bcc Cr, fcc Pd (ferromagnetic in r²SCAN, unlike the real metal; the moments lower that metal by about 10 meV per Pd atom) and fcc Ag.", "Our list of phases has no other structure of this formula, so none was compared.", "r²SCAN puts the magnetic metals Cr, Fe and Co too low in energy beside many of their compounds, so one that has been made can seem unstable, most of all where that element is among its competing phases. In our tests, the formation energies of CoSb, Co₂P, Zr₂Co, HfCo₂, FeGe, FeSi and Cr₃Si lay about 0.1 to 0.2 eV per atom above measured ones, but those of Pt's alloys with Cr or Fe (CrPt₃, FePt, FePt₃ and Fe₃Pt) lay about as far below.", "r²SCAN can give a metal moments that are too large, or that the real one lacks, and can choose the wrong order."], "structure": {"cell": {"a": 3.938, "c": 15.74}, "sites": [["Cr", "1a", 0, 0, 0], ["Pd", "1c", 0.5, 0.5, 0], ["Pd", "1d", 0.5, 0.5, 0.5], ["Pd", "2h", 0.5, 0.5, 0.2471], ["Pd", "4i", 0, 0.5, 0.1199], ["Pd", "4i", 0, 0.5, 0.3738], ["Ag", "1b", 0, 0, 0.5], ["Ag", "2g", 0, 0, 0.2476]], "relaxed_in": "r²SCAN", "before_relaxation": {"source": "a calculated one from the Alexandria database", "space_group": "P4/mmm", "cell": {"a": 3.973, "c": 15.879}, "sites": [["Cr", "1a", 0, 0, 0], ["Pd", "1c", 0.5, 0.5, 0], ["Pd", "1d", 0.5, 0.5, 0.5], ["Pd", "2h", 0.5, 0.5, 0.2465], ["Pd", "4i", 0, 0.5, 0.1187], ["Pd", "4i", 0, 0.5, 0.3736], ["Ag", "1b", 0, 0, 0.5], ["Ag", "2g", 0, 0, 0.2468]]}}, "values": {"formation_energy_eV_per_atom": -0.061, "energy_above_hull_meV_per_atom": 11, "cohesive_energy_eV_per_atom": 3.89, "band_gap_eV": 0.0, "states_at_fermi_level_per_eV_per_atom": 1.22, "unenhanced_sommerfeld_coefficient_mJ_per_K2_per_mol_of_atoms": 2.87, "density_g_per_cm3": 11.24, "volume_Å3_per_atom": 15.25, "magnetic_order": "antiferromagnetic", "kind_of_order_is_decided_in_this_method": true, "net_moment_μB_per_formula_unit": 0.0, "dimensions_of_bonding": 3, "is_polar": false, "nearest_neighbours_Å": {"Cr–Pd": 2.73, "Pd–Pd": 2.73, "Pd–Ag": 2.78}, "neighbours": {"Cr": "12 Pd (8 at 2.73 and 4 at 2.78 Å) [cuboctahedron]", "Pd1": "8 Pd at 2.73 Å and 4 Cr at 2.78 Å [cuboctahedron]", "Pd2, Pd3 and Pd5": "4 Ag at 2.78 to 2.80 Å and 8 Pd at 2.78 to 2.81 Å [cuboctahedron]", "Pd4": "2 Cr at 2.73 Å, 8 Pd (2 at 2.73, 4 at 2.78 and 2 at 2.81 Å) and 2 Ag at 2.81 Å [cuboctahedron]", "Ag1 and Ag2": "12 Pd at 2.78 to 2.81 Å [cuboctahedron]"}, "shortest_distances_of_other_pairs_Å": {"Cr–Ag": 3.9, "Cr–Cr": 3.94, "Ag–Ag": 3.94}, "lowest_mixture_of_other_formulas": [{"formula": "CrPd8", "space_group": "I4/mmm", "share_of_atoms": 0.562, "formation_energy_eV_per_atom": -0.078, "structure_is_from": "OQMD"}, {"formula": "PdAg", "space_group": "R-3m", "share_of_atoms": 0.375, "formation_energy_eV_per_atom": -0.076, "structure_is_from": "the Materials Project"}, {"formula": "Pd", "share_of_atoms": 0.062}], "energy_above_that_mixture_meV_per_atom": 11}, "run_times": {"relaxation_and_ground_state": ["The learned potential PET-OMat, first guess at the structure, which DFT may not use (16 atoms): 9 s on 4 vCPUs (AMD EPYC).", "r²SCAN single point, 2 runs (16 atoms, spin-polarised): 29 s (32 k-points) and 46 s (196 k-points, light settings) on 4 vCPUs (Intel Xeon).", "r²SCAN single point, 10 runs (spin-polarised): from 12 s (16 atoms, 243 k-points, light settings) to 76 s (32 atoms, 324 k-points) on 16 vCPUs (AMD EPYC), summing to 5.0 min.", "r²SCAN relaxation, 3 runs (spin-polarised): from 29 s (16 atoms, 196 k-points, 6 steps) to 1.9 min (32 atoms, 324 k-points, 4 steps) on 16 vCPUs (AMD EPYC), summing to 3.4 min.", "r²SCAN single point with band energies (32 atoms, 324 k-points, bands at 65 k-points, spin-polarised): 1.8 min on 16 vCPUs (AMD EPYC).", "Together these used 2.8 vCPU-hours."]}}